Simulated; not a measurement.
{"formula": "UZr4N5", "space_group": "I4/m", "property": "orbital make-up of the electronic states", "method": {"name": "r²SCAN, with Löwdin's projections of the states", "program": "our DFT code", "known_error": "In our tests on 61 crystals, our DFT code and VASP agreed within 0.05 eV on a centre and 1 point on a share nine times in ten, but another choice of orbitals often changes a share by 10 to 60% of itself, and typically moves a centre by 0.1 eV, or by 0.3 for an early metal's d and 0.7 for a metal's p."}, "notes": ["Our DFT code projects the states on free atoms' orbitals, made orthogonal by Löwdin's method, and our own script averages over energy, so counts and shares are approximate.", "A shell's centre is the mean energy of the middle 80% of its filled states, over all its element's atoms, and its marks are the means around their 10% and 90% points. Its count includes its share of the bonds, so a formally empty shell has one too.", "What a shell has below the lowest energy that is counted, as in the 2s bands of N, O and F, is left out, so its count can be short.", "Energies are from the Fermi level, and states are counted down to −12 eV. A shell may have gaps between its marks, so its centre is a mean and needn't be a level. Weight in a distant band can pull a mark far out, and the centre too.", "In reality the 5f states of U are much changed by spin–orbit coupling and by correlation, which are left out, so their figures are only a rough guide.", "Densities of states are of both spins, and are converged to about 5%, except beside narrow peaks and in dips. Those at the Fermi level are averaged over about 0.1 eV, so beside a steep edge they take in its tail.", "The rest of the states lies in shells that aren't named, such as most elements' outer s, or in no orbital, as between the atoms. Most metals' empty p shells aren't projected on, so their neighbours' counts and shares take in part of that weight.", "The d shell of U is wide enough to take in part of the neighbours' states, so its weight in the filled states and at the Fermi level can be too high.", "The remaining notes are on the crystal's structure and ground state.", "A partly filled 5f shell has several states in r²SCAN, and a calculation can end in one that is up to 0.1 eV per atom above the lowest, with another gap and another ranking of the magnetic orders. In our tests, r²SCAN's volumes for metals with moments on uranium ran from 4% too small to 7% too large. In our tests against measurement, r²SCAN bound U₂N₃ too strongly, by 0.12 to 0.15 eV per atom, though it had UN's formation energy right.", "Spin–orbit coupling, which is left out, splits the 5f bands of uranium, and DFT can miss strong correlation in them, so the real states at the Fermi level may be quite different."], "caution": "The crystal's structure or ground state is in some doubt; see the notes after the results.", "structure": {"cell": {"a": 7.32, "c": 4.668}, "sites": [["U", "2a", 0, 0, 0], ["Zr", "8h", 0.1986, 0.4064, 0], ["N", "2b", 0, 0, 0.5], ["N", "8h", 0.1004, 0.7021, 0]], "relaxed_in": "r²SCAN", "starting_structure": "a calculated one from the Alexandria database"}, "values": {"filled_shells": {"U 6d": {"electrons_per_atom": 2.1, "centre_eV": -4.9, "lower_mark_eV": -6.9, "upper_mark_eV": -1.2}, "U 5f": {"electrons_per_atom": 2.9, "centre_eV": -1.64, "lower_mark_eV": -5.1, "upper_mark_eV": -0.2}, "Zr 4d": {"electrons_per_atom": 2.5, "centre_eV": -3.71, "lower_mark_eV": -6.3, "upper_mark_eV": -0.5}, "N 2p": {"electrons_per_atom": 4.0, "centre_eV": -5.05, "lower_mark_eV": -6.5, "upper_mark_eV": -3.6}}, "states_at_the_fermi_level_per_eV_per_atom": 0.39, "mean_states_per_eV_per_atom_in_ranges_from_the_fermi_level": {"−1.5 to 0 eV": 0.36, "−0.3 to 0 eV": 0.39, "0 to 0.3 eV": 0.47, "0 to 1.5 eV": 0.74}, "shares_at_the_fermi_level_percent": {"U 5f": 46, "Zr 4d": 42, "N 2p": 6, "U 6d": 3, "the rest": 2}, "states_at_the_fermi_level_per_eV_per_atom_of_its_element": {"U 6d": 0.12, "U 5f": 1.79, "Zr 4d": 0.42, "N 2p": 0.05}}, "ground_state": {"method": "r²SCAN", "program": "our DFT code", "energy_above_hull_meV_per_atom": 27, "magnetic_order": "antiferromagnetic", "kind_of_order_is_decided_in_this_method": false}, "notes_on_the_results": {"notes": ["Within 1.5 eV of the Fermi level the density of states, per eV and atom and averaged over about 0.1 eV, is highest (1.10) at +0.85 eV. Within 1.5 eV of the Fermi level it is lowest (0.21) at the lower end of that range.", "The remaining notes are on the crystal's structure and ground state.", "The ground state's moments on uranium are the spins alone, without the orbital moments that spin–orbit coupling brings. The real moments on uranium, and their order, may be quite different, and in many such metals they vanish.", "The magnetic order is undecided, since the lowest states are too close to rank with confidence. DFT often gives a metal weak moments that the real one lacks, so this one's may not be real."]}, "run_times": {"this_property": ["Our DFT code, r²SCAN single point with density of states (20 atoms, 200 k-points, 1,134-point k-mesh for the density of states, spin-polarised): 98 s on 16 vCPUs (Intel Xeon)."]}}